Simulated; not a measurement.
{"formula": "Ca2LaZn2", "space_group": "P4/mbm", "property": "optical response and colour of a metal", "method": {"name": "r²SCAN", "program": "dft", "known_error": "In our tests on 21 metals, its reflectance near 633 nm missed the measured one by 4 percentage points in the median, but by 19 to 28 in copper, TiN and AuAl₂, and in an earlier test by 38 in VN."}, "notes": ["The spectrum is that of independent particles, without local fields or spin–orbit coupling. The free electrons' damping isn't calculated, but taken as 0.1 eV. The transitions between bands are smeared by 0.1 eV, and their lifetimes, which would smooth peaks and dips, are left out.", "A reflectance is a flat surface's at normal incidence, and the colour is that of its mirror reflection in daylight. They and ε are means over polarisations. The film is free-standing and has that mean ε, and the sunlight is AM1.5G. The sphere is far smaller than the wavelength, and a value for a range is a mean over photon energy. The dip is the lowest clear local minimum from 390 to 750 nm, and its place is only rough.", "r²SCAN misplaces the f levels of La, so the transitions from or to them are unreliable.", "The lowest plasmon is taken as the first energy at which ε₁ rises through zero with an ε₂ under 2, or under 5 if that zero is sharp. The strongest peak of energy loss can lie far higher. Over 8 eV ε₁ often grazes zero, so the plasmon can be many eV wide, and another zero could have counted. Its energy hasn't been tested against measurement."], "structure": {"cell": {"a": 7.594, "c": 4.99}, "sites": [["Ca", "4g", 0.17, 0.67, 0], ["La", "2b", 0, 0, 0.5], ["Zn", "4h", 0.386, 0.886, 0.5]], "relaxed_in": "r²SCAN", "starting_structure": "a calculated one from the Alexandria database"}, "values": {"unscreened_plasma_energy_of_free_electrons_eV": 3.27, "least_unscreened_plasma_energy_over_polarisations_eV": 2.82, "polarisation_of_plasmon_and_onset": "across c", "lowest_plasmon_eV": 10.84, "interband_onset_eV": null, "reflectance_percent": {"450 nm": 50, "550 nm": 61, "633 nm": 64, "650 nm": 63}, "permittivity_at_633_nm": {"ε1": -9.0, "ε2": 15}, "dip_in_reflectance": {"wavelength_nm": 740, "reflectance_percent": 59}, "interband_ε2": {"0.5 eV": 49, "0.75 eV": 38, "1 eV": 29, "1.25 eV": 26, "1.5 eV": 20, "2 eV": 14, "3 eV": 6.8, "5 eV": 4.1}, "plasmonic_quality_−ε1/ε2_at_633_nm": 0.6, "colour_CIELAB": {"L*": 83, "a*": -3, "b*": 9, "C*": 10}, "sunlight_absorbed_by_an_opaque_piece_percent": 39, "daylight_through_a_10_nm_film_percent": 34, "width_of_hyperbolic_range_eV": 0.0, "absorption_of_a_small_sphere_in_water_um2_per_um3": {"400 to 700 nm": 28, "700 to 1350 nm": 6.3}, "mean_interband_ε2_from_800_to_2500_nm": 31}, "ground_state": {"method": "r²SCAN", "program": "dft", "energy_above_hull_meV_per_atom": 60, "magnetic_order": "none"}, "notes_on_the_results": {"notes": ["The free electrons' plasma energy is 3.27 eV (3.5 across c and 2.8 along c). The plasmon is given for light polarised across c, where the crystal conducts best. With the transitions between bands, the lowest plasmon lies at 10.84 eV, where that polarisation's ε₁ rises through zero and ε₂, with the free electrons' part, is 0.34. By axis, the lowest plasmons are: none under 8 eV across c and 4.06 eV (a zero at 0.59 eV is too damped) along c.", "Up to 8 eV, the mean ε₂ of the transitions between bands has a local peak of 4.5 at 4.8 eV. For light polarised across c, the ε₂ of the transitions between bands is already over 1 at 0.3 eV, the lowest energy that is looked at, so no onset is given. A clear window, in which it stays under 1 just above the plasmon, is looked for only where the plasmon lies under 5 eV.", "At 633 nm, depending on the polarisation, it reflects 67% across c and 57% along c, a contrast of 10 points.", "Between 0.5 and 5 eV, a small sphere of it in water absorbs with its most prominent peak at 4.18 eV, where its cross-section for each volume is 110 μm² per μm³ and ε is −2.9 + 3.0i for the polarisation that absorbs most. The sphere's plasmon needs ε₁ near −3.5 and a small ε₂.", "From 4.06 eV to 4.83 eV, ε₁ is negative for one polarisation and positive for another, and that is the widest of several such stretches. But to count as hyperbolic it has to be larger in size than ε₂ in both, and no such range is 0.05 eV wide. Within that stretch it comes nearest at 4.32 eV, where ε is −2.1 + 2.8i across c and 2.0 + 3.7i along c."]}, "run_times": {"this_property": ["r²SCAN single point with independent-particle optics (10 atoms, 192 k-points, 96-point k-mesh for the optics, 180 bands, k·p interpolation between the k-points): 2.4 min on 4 vCPUs (Intel Xeon)."]}}